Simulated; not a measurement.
{"formula": "Rb2NaIrO6", "space_group": "Fm-3m", "property": "orbital make-up of the electronic states", "method": {"name": "r²SCAN, with Löwdin's projections of the states", "program": "our DFT code", "known_error": "In our tests on 61 crystals, our DFT code and VASP agreed within 0.05 eV on a centre and 1 point on a share nine times in ten, but another choice of orbitals often changes a share by 10 to 60% of itself, and typically moves a centre by 0.1 eV, or by 0.3 for an early metal's d and 0.7 for a metal's p."}, "notes": ["Our DFT code projects the states on free atoms' orbitals, made orthogonal by Löwdin's method, and our own script averages over energy, so counts and shares are approximate.", "A shell's centre is the mean energy of the middle 80% of its filled states, over all its element's atoms, and its marks are the means around their 10% and 90% points. Its count includes its share of the bonds, so a formally empty shell has one too.", "What a shell has below the lowest energy that is counted, as in the 2s bands of N, O and F, is left out, so its count can be short.", "Energies are from the valence-band top, and states are counted down to −12 eV, or −17 for Rb 4p. A shell may have gaps between its marks, so its centre is a mean and needn't be a level. Weight in a distant band can pull a mark far out, and the centre too.", "The shares of the highest filled and the lowest empty state are means over any states that are degenerate with them. Those within 0.3 eV can differ, since a flatter band nearby can outweigh that state.", "The rest of the states lies in shells that aren't named, such as most elements' outer s, or in no orbital, as between the atoms. Most metals' empty p shells aren't projected on, so their neighbours' counts and shares take in part of that weight.", "These states are calculated without spin–orbit coupling, which would split Ir 5d and Rb 4p."], "caution": "The crystal's structure or ground state is in some doubt; see the notes after the results.", "values": {"filled_shells": {"Rb 4p": {"electrons_per_atom": 5.9, "centre_eV": -8.6, "lower_mark_eV": -8.8, "upper_mark_eV": -8.0}, "Ir 5d": {"electrons_per_atom": 5.4, "centre_eV": -6.17, "lower_mark_eV": -6.5, "upper_mark_eV": -6.0}, "O 2p": {"electrons_per_atom": 4.8, "centre_eV": -1.87, "lower_mark_eV": -5.8, "upper_mark_eV": -0.2}}, "shares_within_0.3_eV_of_the_valence_band_top_percent": {"O 2p": 99, "the rest": 1}, "shares_within_0.3_eV_of_the_conduction_band_bottom_percent": {"O 2p": 61, "Ir 5d": 33, "the rest": 6}, "shares_of_the_highest_filled_state_percent": {"O 2p": 100}, "shares_of_the_lowest_empty_state_percent": {"O 2p": 58, "Ir 5d": 34, "the rest": 7}}, "structure": {"cell": {"a": 8.432}, "sites": [["Rb", "8c", 0.25, 0.25, 0.25], ["Na", "4a", 0, 0, 0], ["Ir", "4b", 0.5, 0.5, 0.5], ["O", "24e", 0.2819, 0, 0]], "relaxed_in": "r²SCAN", "starting_structure": "a calculated one from the Alexandria database"}, "ground_state": {"method": "r²SCAN", "program": "our DFT code", "energy_above_hull_meV_per_atom": 73, "magnetic_order": "none"}, "notes_on_the_results": {"notes": ["The highest energy at which Rb 4p holds most of the states is −8.40 eV, and the next band begins 1.90 eV above that.", "The remaining notes are on the crystal's structure and ground state.", "In our tests on compounds of Rh, Ir, Pd, Pt or Au with oxygen or a halogen, so narrow a gap in r²SCAN was typically 45 to 65% narrower than HSE06's, which may itself be too wide."]}, "run_times": {"this_property": ["Our DFT code, r²SCAN single point with density of states (10 atoms, 6×6×6 k-mesh, 12×12×12 k-mesh for the density of states): 7 s on 16 vCPUs (Intel Xeon)."]}}